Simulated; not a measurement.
{"formula": "Mg2In2Se5", "space_group": "P-3m1", "property": "relaxed structure and formation energy", "method": {"name": "r²SCAN+rVV10", "program": "dft", "known_error": "On layered crystals in our tests, it missed measured formation enthalpies by 0.08 eV per atom and volumes by 1.9% on average. Its competing phases and elements may have used any of our builds. Put on one zero, their energies agreed within 0.13 meV per atom in nine of ten, but about one magnetic run in fifty ended in another state."}, "notes": ["The hull is built from a list of measured and predicted phases of these elements, in the same method. Most of those were relaxed by a learned potential and then loosely by DFT, which in a few left the potential's cell as it was.", "A label such as Se1 counts that element's sites, in the structure's order.", "The formation energy is relative to hcp Mg, fcc In and trigonal Se.", "Our list of phases has no other structure of this formula, so none was compared."], "caution": "Some of these results are doubtful; see the notes after them.", "structure": {"cell": {"a": 4.021, "c": 16.431}, "sites": [["Mg", "2d", "1/3", "2/3", 0.0957], ["In", "2d", "1/3", "2/3", 0.6714], ["Se", "1a", 0, 0, 0], ["Se", "2d", "1/3", "2/3", 0.404], ["Se", "2d", "1/3", "2/3", 0.8233]], "relaxed_in": "r²SCAN+rVV10", "before_relaxation": {"source": "a calculated one, made by putting other elements into a structure from the Materials Project or the Crystallography Open Database and relaxing it with the learned potential PET-OMat", "space_group": "P-3m1", "cell": {"a": 4.09, "c": 17.317}, "sites": [["Mg", "2d", "1/3", "2/3", 0.0908], ["In", "2d", "1/3", "2/3", 0.6872], ["Se", "1a", 0, 0, 0], ["Se", "2d", "1/3", "2/3", 0.3848], ["Se", "2d", "1/3", "2/3", 0.8333]]}}, "values": {"formation_energy_eV_per_atom": -1.03, "energy_above_hull_meV_per_atom": 11, "cohesive_energy_eV_per_atom": 3.52, "band_gap_eV": 1.06, "gap_is_direct": true, "least_direct_gap_eV": 1.06, "density_g_per_cm3": 4.86, "volume_Å3_per_atom": 25.56, "magnetic_order": "none", "dimensions_of_bonding": 2, "is_polar": false, "nearest_neighbours_Å": {"In–Se": 2.5, "Mg–Se": 2.68}, "neighbours": {"Mg": "6 Se (3 at 2.68 and 3 at 2.80 Å) [MgSe₆ octahedron, angles 85 to 97°]", "In": "4 Se (1 at 2.50 and 3 at 2.63 Å) [InSe₄ tetrahedron, angles 100 to 118°]", "Se1": "6 Mg at 2.80 Å", "Se2": "3 In at 2.63 Å", "Se3": "1 In at 2.50 Å and 3 Mg at 2.68 Å"}, "shortest_distances_of_other_pairs_Å": {"Mg–Mg": 3.91}, "lowest_mixture_of_other_formulas": [{"formula": "MgIn2Se4", "space_group": "P-1", "share_of_atoms": 0.778, "formation_energy_eV_per_atom": -0.918, "structure_is_from": "the Materials Project"}, {"formula": "MgSe", "space_group": "Fm-3m", "share_of_atoms": 0.222, "formation_energy_eV_per_atom": -1.473, "structure_is_from": "the Materials Project"}], "energy_above_that_mixture_meV_per_atom": 11}, "notes_on_the_results": {"notes": ["DFT reaches this structure both by itself and after a learned potential has taken the relaxation's first steps. No distortion of lower symmetry was looked for, except any that an order of spins or orbitals brings, so the crystal may be unstable against one.", "Through its 6 Se, Mg shares edges with 9 Mg, and corners with 3 Mg (Mg–Se–Mg 180°) and 3 In. Through its 4 Se, In shares corners with 3 Mg and 6 In (In–Se–In 100°).", "The strongest bonds, judged by their lengths, form layers, and the shortest contact between those is Se–Se at 3.92 Å.", "No moments survive from a start with parallel spins.", "The band gap is direct, at Γ.", "At its size, the gap in r²SCAN+rVV10 is typically 20 to 40% too narrow, by our tests, and can be under half the real one."]}, "run_times": {"relaxation_and_ground_state": ["r²SCAN+rVV10 single point, 2 runs (9 atoms, spin-polarised): 9 s (72 k-points) and 10 s (36 k-points) on 4 vCPUs (Intel Xeon).", "r²SCAN+rVV10 relaxation, 3 runs (9 atoms): from 8 s (36 k-points, 6 steps) to 19 s (98 k-points, 7 steps) on 4 vCPUs, summing to 37 s.", "r²SCAN+rVV10 single point with band energies, 2 runs (9 atoms, 72 k-points): 5 s (bands at 4 k-points) and 15 s (bands at 59 k-points) on 4 vCPUs.", "Together these used 5.1 vCPU-minutes."]}}